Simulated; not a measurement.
{"formula": "Ba3Mg2P4", "space_group": "C2/m", "property": "a calculation that gave no result", "of": {"calculation": "the Boltzmann equation for a metal", "settings": {"spin-orbit": false, "functional": "r2SCAN"}}, "method": {"name": "An attempt at harmonic phonons and their coupling to the electrons by linear response in r²SCAN, without spin–orbit coupling, and then at the Boltzmann equation", "program": "dft"}, "caution": "The crystal's structure or ground state is in some doubt; see the notes after the results.", "structure": {"cell": {"a": 16.784, "b": 4.464, "c": 7.071, "beta": 112.52}, "sites": [["Ba", "2a", 0, 0, 0], ["Ba", "4i", 0.1402, 0, 0.562], ["Mg", "4i", 0.3243, 0, 0.0272], ["P", "4i", 0.2063, 0, 0.175], ["P", "4i", 0.4862, 0, 0.3309]], "relaxed_in": "r²SCAN+rVV10", "starting_structure": "a calculated one from the Open Quantum Materials Database"}, "ground_state": {"method": "r²SCAN+rVV10", "program": "dft", "energy_above_hull_meV_per_atom": 7, "magnetic_order": "none"}, "notes_on_the_results": {"notes": ["No value is given. The calculation couldn't be completed. There were 2 runs, in which the phonons' mesh, the k-points and the Fermi surface's mesh stood for supercells of the following widths. At 13, 27 and 81 Å, the run couldn't be completed. At 16, 31 and 94 Å, the same happened. For the linear response, the crystal was first relaxed again in r²SCAN, where its volume is 1.4% larger. The second relaxation and the linear response have no dispersion forces.", "The remaining notes are on the crystal's structure and ground state.", "The ground state's bands, in r²SCAN+rVV10, touch or overlap only slightly, and that functional can close a real gap."]}, "run_times": {"this_calculation": ["r²SCAN single point, 2 runs (9 atoms): 8 s (50 k-points) and 17 s (160 k-points) on 4 vCPUs (Intel Xeon).", "r²SCAN single point (9 atoms, 384 k-points): 10 s on 16 vCPUs (Intel Xeon).", "r²SCAN relaxation (9 atoms, 80 k-points, 5 steps): 7 s on 16 vCPUs (Intel Xeon).", "r²SCAN DFPT electron–phonon coupling with its ground state, Boltzmann resistivity and Eliashberg equations, stopped by an error, 2 runs (9 atoms): 31 min (72 k-points, 9-point q-mesh) and 2.0 h (120 k-points, 15-point q-mesh) on 60 vCPUs.", "Together these used 149 vCPU-hours."]}}